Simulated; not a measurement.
{"formula": "Sc5TiRu6", "space_group": "Immm", "property": "electric field gradients and quadrupole couplings", "method": {"name": "r²SCAN", "program": "dft", "known_error": "In our tests on 74 crystals, 83 quadrupole couplings of various elements lay typically 10% from the measured ones, and within 25% four times in five, though small ones can be far off."}, "caution": "Some of these results are doubtful; see the notes after them.", "structure": {"cell": {"a": 4.484, "b": 6.346, "c": 13.437}, "sites": [["Sc", "2a", 0, 0, 0], ["Sc", "4i", 0, 0, 0.3334], ["Sc", "4j", 0.5, 0, 0.1661], ["Ti", "2d", 0.5, 0, 0.5], ["Ru", "4h", 0, 0.24, 0.5], ["Ru", "8l", 0, 0.2554, 0.1626]], "relaxed_in": "r²SCAN", "starting_structure": "a guess, made by putting other elements into another crystal's structure, and relaxing or resizing it with learned potentials"}, "values": {"sites": null}, "ground_state": {"method": "r²SCAN", "program": "dft", "energy_above_hull_meV_per_atom": 7, "magnetic_order": "none"}, "notes_on_the_results": {"notes": ["The gradients are for atoms at rest. Vzz is the tensor's principal value of largest size, in 10²¹ V/m², and η its asymmetry. C_Q is the size of eQVzz/h, for ⁴⁵Sc, which has spin 7/2 and Q = −220 mb (Stone, IAEA, INDC(NDS)-0833, 2021). A site's number counts its element's sites in the structure's order. None is given as a value, since a gradient at Sc didn't settle.", "At Sc1, Vzz = −0.85 along b and η = 0.50, so ⁴⁵Sc has C_Q = 4.50 MHz and its highest NQR line at 0.940 MHz.", "At Sc2, Vzz = +0.43 along b and η = 0.67, so ⁴⁵Sc has C_Q = 2.26 MHz and its highest NQR line at 0.462 MHz. A coarser mesh of k-points changes it by 22%.", "The gradient at Sc3 didn't settle, since its Vzz of about −0.04 changes by 0.08 on a coarser mesh of k-points.", "Vzz at other sites: Ti −0.20, Ru1 −1.20, Ru2 −0.55. Vzz at Ti is unsure, since it changes much with the k-points.", "At another element's site that isn't called unsure, a coarser mesh of k-points may change the gradient by up to a quarter, or by 0.04 × 10²¹ V/m² where it is small."]}, "run_times": {"this_property": ["r²SCAN single point with electric field gradients, 2 runs (12 atoms): 10 s (960 k-points) and 13 s (480 k-points) on 16 vCPUs."]}}